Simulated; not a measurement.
{"material": "amorphous Si₇₈C₁₃N₉ at 2.483 g/cm³", "nominal_atomic_percent": {"C": 13.0, "N": 9.0, "Si": 78.0}, "how_its_cells_were_made": "Learned potentials (NEPs) cooled 6 melts of about 100 atoms (starting temperature 3200 to 3700 K) at 7.1 to 30 K/ps, at the stated density. Of several coolings of each, the amorphous one of lowest energy was annealed by the learned potential PET-MAD. The amorphous ones were 6 from the NEP fitted to PBEsol. VASP, in r²SCAN+rVV10 without spin, then relaxed each glass's atoms at 0 K. Springs hindered gas molecules from forming while it was hot. The density is an input. So fast a quench leaves far more dangling bonds than a real film has, and the composition may really crystallise or unmix.", "cell": "Number 1 of 6. One cell's values scatter about the glass's.", "atoms_in_the_cell": {"C": 13, "N": 8, "Si": 76}, "structure": {"method": "A learned potential's quench, last relaxed in r²SCAN+rVV10 by our DFT code.", "cubic_cell_side_angstrom": 11.713, "positions_angstrom": {"C": [[10.8, 6.85, 6.59], [11.66, 7.55, 0.03], [3.22, 9.13, 8.3], [7.22, 7.87, 9.56], [11.18, 5.28, 9.18], [8.8, 10.52, 9.5], [11.13, 9.83, 7.47], [5.37, 7.09, 6.97], [5.95, 10.08, 8.29], [2.44, 8.89, 10.95], [8.44, 8.78, 6.99], [9.44, 2.95, 9.69], [8.26, 5.64, 8.02]], "N": [[10.02, 7.83, 9.32], [0.94, 7.6, 8.79], [0.65, 10.42, 1.11], [8.78, 5.7, 10.92], [1.57, 8.34, 6.06], [1.83, 11.2, 6.54], [4.11, 9.63, 5.85], [11.65, 10.27, 10.21]], "Si": [[6.09, 2.19, 9.97], [11.54, 5.22, 7.24], [2.68, 0.74, 5.57], [8.38, 8.85, 0.79], [10.15, 7.3, 4.84], [7.93, 4.56, 0.33], [4.68, 4.02, 5.2], [1.37, 1.82, 1.7], [8.68, 7.44, 10.58], [11.23, 8.86, 3.39], [9.47, 1.06, 3.37], [5.87, 0.02, 7.4], [1.83, 4.6, 11.63], [6.5, 6.5, 8.5], [7.04, 3.73, 4.81], [11.05, 2.28, 8.89], [9.38, 4.85, 9.48], [2.54, 7.81, 9.39], [1.26, 10.35, 2.78], [9.3, 7.23, 7.65], [0.28, 8.15, 7.19], [4.23, 8.58, 4.34], [9.51, 2.84, 11.62], [3.91, 5.91, 6.49], [0.33, 0.35, 10.07], [10.51, 3.18, 6.64], [0.04, 0.31, 0.69], [7.58, 1.44, 4.68], [2.46, 7.17, 5.03], [10.38, 9.74, 9.19], [5.08, 6.92, 0.53], [5.67, 4.15, 11.18], [8.24, 4.07, 6.89], [3.25, 10.19, 9.89], [6.39, 8.44, 11.18], [7.63, 9.43, 8.57], [3.18, 8.16, 0.79], [7.66, 9.7, 3.27], [3.58, 9.79, 2.41], [8.0, 8.29, 5.18], [8.01, 2.32, 8.56], [0.16, 11.49, 6.99], [6.17, 11.56, 3.64], [5.63, 6.14, 2.78], [0.92, 4.07, 9.51], [2.14, 4.6, 7.53], [5.46, 10.28, 10.13], [3.33, 2.71, 6.68], [11.46, 6.95, 9.89], [5.97, 7.22, 5.05], [9.77, 5.94, 3.0], [1.43, 6.66, 1.0], [3.8, 4.62, 3.05], [11.69, 3.56, 0.96], [9.52, 0.77, 0.97], [11.13, 2.38, 4.45], [2.69, 0.73, 10.02], [6.35, 0.24, 11.38], [3.33, 1.38, 0.58], [4.7, 5.97, 10.02], [2.52, 9.64, 6.69], [4.85, 8.87, 7.43], [9.72, 10.55, 4.06], [7.65, 4.96, 2.72], [4.72, 11.32, 5.43], [4.38, 1.57, 8.49], [8.14, 0.58, 6.9], [11.46, 4.33, 3.15], [0.7, 9.31, 11.47], [10.36, 7.72, 1.48], [1.19, 0.89, 3.8], [4.93, 11.66, 1.59], [3.83, 3.64, 0.83], [9.52, 10.27, 6.44], [8.45, 10.89, 11.28], [1.65, 5.77, 3.24]]}}, "density": {"method": "It's an input.", "g_per_cm3": 2.48}, "pressure": {"method": "The static pressure at that density, in r²SCAN+rVV10 by our DFT code.", "known_error": "It was within 1.5 GPa of VASP's in 19 films. It depends on the quench, and isn't a prediction of a deposited film's stress.", "gpa": -1.8}, "thermal_conductivity": {"method": "Calculated by the harmonic theory of Allen and Feldman, in r²SCAN+rVV10 without spin, by our plane-wave PAW DFT code. That relaxed the cell's atoms again at its volume, to 0.003 eV/Å, and found its force constants by perturbation theory, at 500 eV and the k-point (¼, ¼, ¼). They were interpolated to 4×4×4 wavevectors. The long-ranged forces of the Born charges are left out in this cell, where the filled and empty levels at that k-point, which may be a defect's, lie within 0.5 eV, and the levels there are smeared by 0.05 eV. A mode's diffusivity sums its couplings to the others by the heat flux, and we gave that sum's delta function a Gaussian's standard deviation of 1.3 meV, which is four spacings of the lower half of the modes. The modes have Bose–Einstein statistics, and the structure is frozen at every temperature. Anharmonicity, the long free paths of sound waves, any electrons' heat and a film's interfaces are left out.", "known_error": "It failed its check, and can read far too low. For 17 films of silicon nitride, silicon and carbon at room temperature, it gave a median 0.7 of the measured value, and 0.4 to 1.0 for eight in ten. It told them apart no better than one constant does. Hydrogenated silicon came out at a third of the measured value, and a bulk diamond-like carbon at under a tenth. Three carbon films read 0.8 to 1.5 at room temperature, and 0.4 to 0.9 at 100 K.", "cautions": ["Some of these results are doubtful; see the notes after them."], "at_300_k_w_per_m_k": 0.781, "along_x_y_and_z_at_300_k_w_per_m_k": [0.818, 0.687, 0.838], "by_temperature_w_per_m_k": {"100 K": 0.423, "150 K": 0.585, "200 K": 0.683, "250 K": 0.743, "300 K": 0.781, "400 K": 0.824, "500 K": 0.847, "600 K": 0.86}, "notes_on_the_results": {"cautions": ["In this cell, halving or doubling the Gaussian changes the value at 300 K by 10%.", "In this cell, halving or doubling the Gaussian changes the value at 100 K by 19%."]}}, "run_times": ["r²SCAN+rVV10 relaxation, perturbation theory and Allen–Feldman sums in our DFT code (97 atoms): 482 s on 16 vCPUs (AMD EPYC)."]}